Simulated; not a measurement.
{"formula": "C22H14", "space_group": "P2_1", "property": "effective masses", "method": {"name": "r²SCAN+rVV10 without spin–orbit coupling or phonons, as the bare bands' conductivity masses, averaged over each edge's carriers at 300 K", "program": "The DFT code and BoltzTraP2 26.3.1", "known_error": "We have no test on crystals of molecules or on bands as narrow as its electrons', whose masses depend strongly on the functional, and whose real carriers often hop as small polarons."}, "notes": ["A carrier's mass is the harmonic mean over directions.", "The distance to the next band is the least at one k-point, among the states within 0.1 eV of the edge.", "Coordinates of k are in the reciprocal axes of the conventional cell.", "The remaining notes are on the crystal's structure and ground state.", "In a crystal of molecules, the gap in r²SCAN+rVV10 was typically 35 to 45% narrower than by G₀W₀ in our tests."], "values": {"electron_mass_mₑ": 4.3, "electron_masses_by_direction_mₑ": {"along b": 2.2, "at 8° from the normal to the ab plane": 7.3, "at 8° from a": 8.4}, "electron_density_of_states_mass_mₑ": 3.9, "effective_density_of_conduction_states_at_300_K_per_cm3": 1.9e+20, "conduction_bottom_at": "zone-boundary point k = (0, 0, 0.5)", "distance_to_the_next_conduction_band_eV": 0.0, "hole_mass_mₑ": 2.0, "hole_masses_by_direction_mₑ": {"along b": 1.2, "along a": 1.7, "along c": 24}, "hole_density_of_states_mass_mₑ": 2.1, "effective_density_of_valence_states_at_300_K_per_cm3": 7.7e+19, "valence_top_at": "zone-boundary point k = (0, 0, 0.5)", "distance_to_the_next_valence_band_eV": 0.37}, "structure": {"cell": {"a": 8.33, "b": 5.948, "c": 13.329, "beta": 89.36}, "sites": [["C", "2a", -0.0002, 0.0104, 0.1569], ["C", "2a", 0.0381, 1.0091, 0.2573], ["C", "2a", 0.0534, 0.8377, 0.0931], ["C", "2a", 0.1269, 1, 0.4712], ["C", "2a", 0.1291, 0.8336, 0.2991], ["C", "2a", 0.1419, 0.6631, 0.1317], ["C", "2a", 0.1702, 0.9957, 0.5698], ["C", "2a", 0.1718, 0.8265, 0.4039], ["C", "2a", 0.1796, 0.656, 0.2345], ["C", "2a", 0.2604, 0.6423, 0.4414], ["C", "2a", 0.2614, 0.817, 0.6099], ["C", "2a", 0.2682, 0.4741, 0.275], ["C", "2a", 0.2682, 0.9846, 0.783], ["C", "2a", 0.3064, 0.467, 0.374], ["C", "2a", 0.3051, 0.6372, 0.5454], ["C", "2a", 0.3082, 0.8129, 0.7141], ["C", "2a", 0.3156, 0.9729, 0.8818], ["C", "2a", 0.3959, 0.4555, 0.585], ["C", "2a", 0.3982, 0.6267, 0.7498], ["C", "2a", 0.4047, 0.7885, 0.9163], ["C", "2a", 0.4408, 0.4507, 0.6827], ["C", "2a", 0.4451, 0.6184, 0.8509], ["H", "2a", -0.0033, 0.1464, 0.3039], ["H", "2a", 0.025, 0.8423, 0.014], ["H", "2a", 0.0728, 0.6465, 0.8721], ["H", "2a", 0.0577, 0.1419, 0.4449], ["H", "2a", 0.1334, 0.1338, 0.6176], ["H", "2a", 0.1845, 0.5275, 0.0838], ["H", "2a", 0.199, 0.129, 0.7595], ["H", "2a", 0.2818, 0.1067, 0.9332], ["H", "2a", 0.3059, 0.3397, 0.2252], ["H", "2a", 0.3739, 0.3242, 0.4008], ["H", "2a", 0.4307, 0.3171, 0.5371], ["H", "2a", 0.4403, 0.7789, 0.9942], ["H", "2a", 0.4847, 0.975, 0.1249], ["H", "2a", 0.4904, 0.8101, 0.2889]], "relaxed_in": "r²SCAN+rVV10", "starting_structure": "a measured one from the Crystallography Open Database"}, "ground_state": {"method": "r²SCAN+rVV10", "program": "dft", "energy_above_hull_meV_per_atom": 135, "magnetic_order": "none"}, "run_times": {"this_property": ["r²SCAN+rVV10 single point with band energies, 5 runs (72 atoms, 18 k-points): from 55 s (bands at 32 k-points) to 4.0 min (bands at 320 k-points) on 16 vCPUs (Intel Xeon), summing to 13 min.", "BoltzTraP2, band interpolation and Boltzmann transport (72 atoms, 6 bands, 356 irreducible k-points): 3 s on 4 vCPUs (Intel Xeon).", "Together these used 3.5 vCPU-hours."]}}